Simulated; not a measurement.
{"formula": "LiV2F6", "space_group": "P4_2/mnm", "property": "Bader charges", "method": {"name": "r²SCAN+U (U = 1 eV on V), with Bader's analysis of the density", "program": "our DFT code", "known_error": "In our tests on over 100 crystals, our DFT code's and VASP's mean charges of an element differed by 0.01 e in the median, and by about 0.3 e at most, in perchlorates, where our DFT code's match a calculation with all the electrons."}, "notes": ["A Bader charge is not an oxidation state: in a salt it's usually smaller, and in an alloy it also counts how the atoms share the space.", "Our own script averages the atoms' charges, and gives any maximum of the density on a bond between two like atoms of a non-metal or metalloid to those atoms.", "Electrons between the atoms, as in an electride, count as an atom's unless the density has a maximum there.", "The remaining notes are on the crystal's structure and ground state.", "r²SCAN+U can choose the wrong magnetic order, or give one to a crystal that really has none."], "caution": "The crystal's structure or ground state is in some doubt; see the notes after the results.", "values": {"mean_charges_e": {"Li": 0.92, "V": 1.9, "F": -0.79}, "mean_basin_volumes_Å3": {"Li": 3.0, "V": 8.9, "F": 13.4}}, "structure": {"cell": {"a": 4.669, "c": 9.267}, "sites": [["Li", "2a", 0, 0, 0], ["V", "4e", 0, 0, 0.3327], ["F", "4f", 0.3045, 0.3045, 0], ["F", "8j", 0.3011, 0.3011, 0.3316]], "relaxed_in": "r²SCAN+U (U = 1 eV on V)", "starting_structure": "a calculated one from the Materials Project"}, "ground_state": {"method": "r²SCAN+U", "program": "our DFT code", "energy_above_hull_meV_per_atom": 0, "magnetic_order": "ferromagnetic"}, "notes_on_the_results": {"notes": ["The remaining notes are on the crystal's structure and ground state.", "The crystal comes out as a metal with its U, which suits insulators: a U favours moments, and an order of charges or orbitals that would open a gap can be missed."]}, "run_times": {"this_property": ["Our DFT code, r²SCAN+U single point with Bader charges (18 atoms, 512 k-points, spin-polarised): 27 s on 16 vCPUs (AMD EPYC)."]}}